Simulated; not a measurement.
{"series": "A free film of a compound in the phase monoclinic (P2₁/c) with (-111) faces, 5 layers of cations thick, at its crystal's own lattice, with 3 × (HCl taken up) on each face of the cell", "what_changes": "the compound", "about": "These values are gathered from the members' own records, and the series may have further members that aren't given here. A pair of members is compared in the methods that have both. The methods disagree on it if two put it in opposite orders, each by more than any stated margin, and it's otherwise too close to tell if one is within that margin. Signs are counted likewise. A percentage is null where the mean size is within the margin. Agreement between methods doesn't show that they're right.", "quantities": [{"quantity": "the mean surface energy of its two faces, against free HCl at 0 K, in J/m²", "methods_and_checks": ["Single points, in VASP unless another code is named, on r²SCAN+rVV10 structures that the learned potential PET-MAD searched, at 0 K with static nuclei. One-shot HSE06 is HSE06's energy and levels on r²SCAN+rVV10's orbitals, without self-consistency. It hasn't been checked against measurements. A search with twice the effort, from another seed, found a lower form, by over 0.02 J/m², in 3 of 34 films with an ending or moved ions that keep their phase. The largest gain was 0.09 J/m², or 8% of their mean surface energy. The records give the forms so found, but a film with no such start may have missed as much."], "members": [{"member": "HfO2", "r²SCAN+rVV10": -0.186, "r²SCAN": -0.201, "PBEsol": -0.281, "LDA": -0.507, "one-shot HSE06": -0.176}, {"member": "ZrO2", "r²SCAN+rVV10": -0.269, "r²SCAN": -0.28, "PBEsol": -0.344, "LDA": -0.557, "one-shot HSE06": -0.251}, {"member": "Hf0.5Zr0.5O2", "r²SCAN+rVV10": -0.228, "r²SCAN": -0.241, "PBEsol": -0.314, "LDA": -0.534, "one-shot HSE06": -0.214}], "agreement": {"margin": 0.02, "all methods": {"on_each_member's_sign": {"agree": 3, "disagree": 0}, "on_each_pair's_order": {"agree": 3, "disagree": 0}}, "r²SCAN against r²SCAN+rVV10": {"on_each_member's_sign": {"agree": 3, "disagree": 0}, "on_each_pair's_order": {"agree": 3, "disagree": 0}, "mean_difference": -0.013, "mean_absolute_difference_as_percent_of_the_mean_size": 5.7, "mean_absolute_difference_in_changes_between_members_as_percent_of_their_mean_size": 4.8}, "PBEsol against r²SCAN+rVV10": {"on_each_member's_sign": {"agree": 3, "disagree": 0}, "on_each_pair's_order": {"agree": 3, "disagree": 0}, "mean_difference": -0.0853, "mean_absolute_difference_as_percent_of_the_mean_size": 37.5, "mean_absolute_difference_in_changes_between_members_as_percent_of_their_mean_size": 24.1}, "LDA against r²SCAN+rVV10": {"on_each_member's_sign": {"agree": 3, "disagree": 0}, "on_each_pair's_order": {"agree": 3, "disagree": 0}, "mean_difference": -0.305, "mean_absolute_difference_as_percent_of_the_mean_size": 134.0, "mean_absolute_difference_in_changes_between_members_as_percent_of_their_mean_size": 39.8}, "one-shot HSE06 against r²SCAN+rVV10": {"on_each_member's_sign": {"agree": 3, "disagree": 0}, "on_each_pair's_order": {"agree": 3, "disagree": 0}, "mean_difference": 0.014, "mean_absolute_difference_as_percent_of_the_mean_size": 6.1, "mean_absolute_difference_in_changes_between_members_as_percent_of_their_mean_size": 9.6}}}, {"quantity": "the film's energy over the compound's usual crystal, against free HCl at 0 K, in meV per cation", "methods_and_checks": ["Single points, in VASP unless another code is named, on r²SCAN+rVV10 structures that the learned potential PET-MAD searched, at 0 K with static nuclei. One-shot HSE06 is HSE06's energy and levels on r²SCAN+rVV10's orbitals, without self-consistency. It hasn't been checked against measurements. A search with twice the effort, from another seed, found a lower form, by over 0.02 J/m², in 3 of 34 films with an ending or moved ions that keep their phase. The largest gain was 0.09 J/m², or 8% of their mean surface energy. The records give the forms so found, but a film with no such start may have missed as much."], "members": [{"member": "HfO2", "r²SCAN+rVV10": -50.6, "r²SCAN": -54.6, "PBEsol": -76.5, "LDA": -137.8, "one-shot HSE06": -47.8}, {"member": "ZrO2", "r²SCAN+rVV10": -74.5, "r²SCAN": -77.5, "PBEsol": -95.4, "LDA": -154.2, "one-shot HSE06": -69.5}, {"member": "Hf0.5Zr0.5O2", "r²SCAN+rVV10": -62.7, "r²SCAN": -66.1, "PBEsol": -86.2, "LDA": -146.7, "one-shot HSE06": -58.8}], "agreement": {"margin": 3.0, "all methods": {"on_each_member's_sign": {"agree": 3, "disagree": 0}, "on_each_pair's_order": {"agree": 3, "disagree": 0}}, "r²SCAN against r²SCAN+rVV10": {"on_each_member's_sign": {"agree": 3, "disagree": 0}, "on_each_pair's_order": {"agree": 3, "disagree": 0}, "mean_difference": -3.47, "mean_absolute_difference_as_percent_of_the_mean_size": 5.5, "mean_absolute_difference_in_changes_between_members_as_percent_of_their_mean_size": 4.2}, "PBEsol against r²SCAN+rVV10": {"on_each_member's_sign": {"agree": 3, "disagree": 0}, "on_each_pair's_order": {"agree": 3, "disagree": 0}, "mean_difference": -23.4, "mean_absolute_difference_as_percent_of_the_mean_size": 37.4, "mean_absolute_difference_in_changes_between_members_as_percent_of_their_mean_size": 20.9}, "LDA against r²SCAN+rVV10": {"on_each_member's_sign": {"agree": 3, "disagree": 0}, "on_each_pair's_order": {"agree": 3, "disagree": 0}, "mean_difference": -83.6, "mean_absolute_difference_as_percent_of_the_mean_size": 133.6, "mean_absolute_difference_in_changes_between_members_as_percent_of_their_mean_size": 31.4}, "one-shot HSE06 against r²SCAN+rVV10": {"on_each_member's_sign": {"agree": 3, "disagree": 0}, "on_each_pair's_order": {"agree": 3, "disagree": 0}, "mean_difference": 3.9, "mean_absolute_difference_as_percent_of_the_mean_size": 6.2, "mean_absolute_difference_in_changes_between_members_as_percent_of_their_mean_size": 9.2}}}, {"quantity": "the film's gap, in eV", "methods_and_checks": ["Single points, in VASP unless another code is named, on r²SCAN+rVV10 structures that the learned potential PET-MAD searched, at 0 K with static nuclei. One-shot HSE06 is HSE06's energy and levels on r²SCAN+rVV10's orbitals, without self-consistency. The crystals' ionisation energies in HSE06, one-shot or self-consistent, against 9 from photoemission on oxides and GaN: 7% off on average (our mark is 10%), and 3 are too large in size; the changes between them are 71% off (mark 50%), and 24 of 27 go the right way. This missed our marks. A search with twice the effort, from another seed, found a lower form, by over 0.02 J/m², in 3 of 34 films with an ending or moved ions that keep their phase. The largest gain was 0.09 J/m², or 8% of their mean surface energy. The records give the forms so found, but a film with no such start may have missed as much. With hydrogen on the faces, the levels depend on which of several nearly tied arrangements is lowest. In 33 of our first 94 watered films with several forms, those within 0.1 eV of each other differed by over 0.5 eV in the vacuum's step, and by up to 1.9 eV, or 30% of an ionisation energy. One-shot gaps are wider than self-consistent ones by 10% in TiO2, 32% in CeO2, and within 5% of them in our other compounds that had both."], "members": [{"member": "HfO2", "r²SCAN+rVV10": 3.95, "one-shot HSE06": 5.08}, {"member": "ZrO2", "r²SCAN+rVV10": 3.54, "one-shot HSE06": 4.64}, {"member": "Hf0.5Zr0.5O2", "r²SCAN+rVV10": 3.65, "one-shot HSE06": 4.76}], "agreement": {"margin": 0.05, "one-shot HSE06 against r²SCAN+rVV10": {"on_each_member's_sign": {"agree": 3, "disagree": 0}, "on_each_pair's_order": {"agree": 3, "disagree": 0}, "mean_difference": 1.11, "mean_absolute_difference_as_percent_of_the_mean_size": 30.0, "mean_absolute_difference_in_changes_between_members_as_percent_of_their_mean_size": 7.3}}}, {"quantity": "the crystal's ionisation energy through the film's faces, as their mean, in eV", "methods_and_checks": ["Single points, in VASP unless another code is named, on r²SCAN+rVV10 structures that the learned potential PET-MAD searched, at 0 K with static nuclei. One-shot HSE06 is HSE06's energy and levels on r²SCAN+rVV10's orbitals, without self-consistency. The crystals' ionisation energies in HSE06, one-shot or self-consistent, against 9 from photoemission on oxides and GaN: 7% off on average (our mark is 10%), and 3 are too large in size; the changes between them are 71% off (mark 50%), and 24 of 27 go the right way. This missed our marks. A search with twice the effort, from another seed, found a lower form, by over 0.02 J/m², in 3 of 34 films with an ending or moved ions that keep their phase. The largest gain was 0.09 J/m², or 8% of their mean surface energy. The records give the forms so found, but a film with no such start may have missed as much. With hydrogen on the faces, the levels depend on which of several nearly tied arrangements is lowest. In 33 of our first 94 watered films with several forms, those within 0.1 eV of each other differed by over 0.5 eV in the vacuum's step, and by up to 1.9 eV, or 30% of an ionisation energy. One-shot gaps are wider than self-consistent ones by 10% in TiO2, 32% in CeO2, and within 5% of them in our other compounds that had both."], "members": [{"member": "HfO2", "r²SCAN+rVV10": 8.71, "one-shot HSE06": 9.44}, {"member": "ZrO2", "r²SCAN+rVV10": 8.77, "one-shot HSE06": 9.5}, {"member": "Hf0.5Zr0.5O2", "r²SCAN+rVV10": 8.74, "one-shot HSE06": 9.47}], "agreement": {"margin": 0.05, "one-shot HSE06 against r²SCAN+rVV10": {"on_each_member's_sign": {"agree": 3, "disagree": 0}, "on_each_pair's_order": {"agree": 1, "disagree": 0, "too_close_to_tell": 2}, "mean_difference": 0.73, "mean_absolute_difference_as_percent_of_the_mean_size": 8.4, "mean_absolute_difference_in_changes_between_members_as_percent_of_their_mean_size": null}}}, {"quantity": "the energy of the change from the bare film, against free HCl at 0 K, in eV for each (HCl taken up)", "methods_and_checks": ["Single points, in VASP unless another code is named, on r²SCAN+rVV10 structures that the learned potential PET-MAD searched, at 0 K with static nuclei. One-shot HSE06 is HSE06's energy and levels on r²SCAN+rVV10's orbitals, without self-consistency. It hasn't been checked against measurements. A search with twice the effort, from another seed, found a lower form, by over 0.02 J/m², in 3 of 34 films with an ending or moved ions that keep their phase. The largest gain was 0.09 J/m², or 8% of their mean surface energy. The records give the forms so found, but a film with no such start may have missed as much."], "members": [{"member": "HfO2", "r²SCAN+rVV10": -1.532, "r²SCAN": -1.326, "PBEsol": -1.323, "LDA": -1.725, "one-shot HSE06": -1.183}, {"member": "ZrO2", "r²SCAN+rVV10": -1.506, "r²SCAN": -1.311, "PBEsol": -1.317, "LDA": -1.709, "one-shot HSE06": -1.195}, {"member": "Hf0.5Zr0.5O2", "r²SCAN+rVV10": -1.516, "r²SCAN": -1.315, "PBEsol": -1.318, "LDA": -1.716, "one-shot HSE06": -1.186}], "agreement": {"margin": 0.03, "all methods": {"on_each_member's_sign": {"agree": 3, "disagree": 0}, "on_each_pair's_order": {"agree": 0, "disagree": 0, "too_close_to_tell": 3}}, "r²SCAN against r²SCAN+rVV10": {"on_each_member's_sign": {"agree": 3, "disagree": 0}, "on_each_pair's_order": {"agree": 0, "disagree": 0, "too_close_to_tell": 3}, "mean_difference": 0.201, "mean_absolute_difference_as_percent_of_the_mean_size": 13.2, "mean_absolute_difference_in_changes_between_members_as_percent_of_their_mean_size": null}, "PBEsol against r²SCAN+rVV10": {"on_each_member's_sign": {"agree": 3, "disagree": 0}, "on_each_pair's_order": {"agree": 0, "disagree": 0, "too_close_to_tell": 3}, "mean_difference": 0.199, "mean_absolute_difference_as_percent_of_the_mean_size": 13.1, "mean_absolute_difference_in_changes_between_members_as_percent_of_their_mean_size": null}, "LDA against r²SCAN+rVV10": {"on_each_member's_sign": {"agree": 3, "disagree": 0}, "on_each_pair's_order": {"agree": 0, "disagree": 0, "too_close_to_tell": 3}, "mean_difference": -0.199, "mean_absolute_difference_as_percent_of_the_mean_size": 13.1, "mean_absolute_difference_in_changes_between_members_as_percent_of_their_mean_size": null}, "one-shot HSE06 against r²SCAN+rVV10": {"on_each_member's_sign": {"agree": 3, "disagree": 0}, "on_each_pair's_order": {"agree": 0, "disagree": 0, "too_close_to_tell": 3}, "mean_difference": 0.33, "mean_absolute_difference_as_percent_of_the_mean_size": 21.7, "mean_absolute_difference_in_changes_between_members_as_percent_of_their_mean_size": null}}}, {"quantity": "the mean surface stress, in N/m", "methods_and_checks": ["Single points, in VASP unless another code is named, on r²SCAN+rVV10 structures that the learned potential PET-MAD searched, at 0 K with static nuclei. One-shot HSE06 is HSE06's energy and levels on r²SCAN+rVV10's orbitals, without self-consistency. It hasn't been checked against measurements. A search with twice the effort, from another seed, found a lower form, by over 0.02 J/m², in 3 of 34 films with an ending or moved ions that keep their phase. The largest gain was 0.09 J/m², or 8% of their mean surface energy. The records give the forms so found, but a film with no such start may have missed as much."], "members": [{"member": "HfO2", "r²SCAN+rVV10": -2.92}, {"member": "ZrO2", "r²SCAN+rVV10": -2.65}, {"member": "Hf0.5Zr0.5O2", "r²SCAN+rVV10": -2.85}]}]}